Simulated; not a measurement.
{"formula": "CsSbF4", "space_group": "Pbam", "property": "Mössbauer parameters", "of": {"nucleus": "121Sb"}, "method": {"name": "r²SCAN", "program": "dft", "known_error": "In our tests its isomer shifts missed 16 measured ones by 0.5 mm/s on average, and its quadrupole couplings missed 83 measured ones of various elements, three of them Sb's, by 10% in the median."}, "notes": ["The parameters are for atoms at rest. Velocities are for the γ ray of 37.13 keV. The coupling is eQVzz, for the ground level's tabulated quadrupole moment Q of −543 mb (Stone, IAEA, INDC(NDS)-0833, 2021). A site's number counts its element's sites in the structure's order.", "The isomer shift is against InSb, from the density at the nucleus by a straight line that is fitted to the measured shifts of 16 sites. In our tests that line put InSb itself at +0.47 mm/s, and not at zero. How well it ranks similar crystals hasn't been tested.", "Spin–orbit coupling is left out, which can move the gradients at and beside Sb. In our tests it moved some heavy elements' by next to nothing, and Bi's in Bi₂Se₃ by over half.", "The remaining notes are on the crystal's structure and ground state.", "The gap of a halide in r²SCAN is typically 25 to 35% too narrow, by our tests."], "structure": {"cell": {"a": 9.619, "b": 15.702, "c": 6.342}, "sites": [["Cs", "4g", 0.0914, 0.1155, 0], ["Cs", "4h", 0.1384, 0.7624, 0.5], ["Sb", "4g", 0.0292, 0.3712, 0], ["Sb", "4h", 0.2129, 0.499, 0.5], ["F", "4g", 0.112, 0.7182, 0], ["F", "4h", 0.1627, 0.0966, 0.5], ["F", "8i", 0.1106, 0.2949, 0.2236], ["F", "8i", 0.1237, 0.5857, 0.2442], ["F", "8i", 0.1596, 0.9524, 0.2796]], "relaxed_in": "r²SCAN", "starting_structure": "a measured one from the Crystallography Open Database"}, "values": {"sites": {"Sb1": {"isomer_shift_mm_per_s": -5.42, "quadrupole_coupling_mm_per_s": 15.34, "Vzz_1e21_V_per_m2": -35.0, "asymmetry": 0.08, "Vzz_axis": "at 22° to its shortest bond (to F)"}, "Sb2": {"isomer_shift_mm_per_s": -5.32, "quadrupole_coupling_mm_per_s": 14.89, "Vzz_1e21_V_per_m2": -34.0, "asymmetry": 0.05, "Vzz_axis": "at 28° to its shortest bond (to F)"}}, "mean_isomer_shift_mm_per_s": -5.37}, "ground_state": {"method": "r²SCAN", "program": "dft", "energy_above_hull_meV_per_atom": 0, "magnetic_order": "none"}, "notes_on_the_results": {"notes": ["By Löwdin's projections, Sb1's valence shell holds 1.71 s and 1.58 p electrons, of which the p orbital along the axis of Vzz holds 0.71 electrons, and the two across it 0.43 each on average; Sb2's valence shell holds 1.70 s and 1.58 p electrons, of which the p orbital along the axis of Vzz holds 0.70 electrons, and the two across it 0.44 each on average. These counts move charge from anions to cations, so they compare only between sites with like neighbours, and to about 0.03 electron. In our tests such counts followed large changes of a gradient, but not always those of about 10%. In a few test crystals an s electron was worth about −19 mm/s of shift, and a p electron +1."]}, "run_times": {"this_property": ["r²SCAN single point with electric field gradients (48 atoms, 40 k-points): 24 s on 16 vCPUs (AMD EPYC).", "r²SCAN single point (48 atoms, 40 k-points): 42 s on 16 vCPUs (AMD EPYC).", "Together these used 18 vCPU-minutes."]}}